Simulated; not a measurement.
{"formula": "Rb2LiTlTe2", "space_group": "Ibam", "property": "band gap", "method": {"name": "HSE06, without phonons or spin–orbit coupling, but for the values that name the coupling", "program": "dft", "known_error": "In our tests on 150 semiconductors to which it gave 1 to 4 eV, HSE06 missed the measured gap by 0.3 eV on average, and was up to about 1 eV too narrow in ionic ones."}, "notes": ["HSE06's band edges were sought on its k-mesh, at points where the ground state's bands lie at or near their edges, and where its own levels pointed to a narrower gap. So a place that symmetry doesn't fix is usually taken from those bands, and is only rough.", "The change that spin–orbit coupling makes to the gap is from HSE06 made self-consistent with it.", "In our tests on 16 gaps under 4 eV, HSE06 with the coupling was 0.2 eV narrower than measured on average, and it can be 1 eV narrower in an ionic crystal.", "Coordinates of k are in the reciprocal axes of the conventional cell."], "structure": {"cell": {"a": 7.486, "b": 16.228, "c": 7.209}, "sites": [["Rb", "8j", 0.2329, 0.3325, 0], ["Li", "4a", 0, 0, 0.25], ["Tl", "4b", 0.5, 0, 0.25], ["Te", "8j", 0.2046, 0.1073, 0]], "relaxed_in": "r²SCAN+rVV10", "starting_structure": "a calculated one from the Alexandria database"}, "values": {"band_gap_eV": 1.72, "gap_type": "indirect", "valence_top_at": "near k = (0.5, 0, 0)", "conduction_bottom_at": "near k = (0.25, 1, 0)", "least_direct_gap_eV": 1.83, "least_direct_gap_at": "near k = (0.59, 0, 0)", "band_gap_with_spin_orbit_eV": 1.57, "least_direct_gap_with_spin_orbit_eV": 1.68}, "ground_state": {"method": "r²SCAN+rVV10", "program": "dft", "energy_above_hull_meV_per_atom": 46, "band_gap_eV": 1.52, "band_gap_with_spin_orbit_eV": 1.37, "magnetic_order": "none"}, "notes_on_the_results": {"notes": ["At their nearest, the two edges' k-points lie 0.21 Å⁻¹ apart."]}, "run_times": {"this_property": ["HSE06 single point with band energies, 2 runs (12 atoms): 14 s (9 k-points, bands at 5 k-points) and 35 s (32 k-points, bands at 7 k-points) on 16 vCPUs (Intel Xeon).", "HSE06+SOC single point with band energies (12 atoms, 9 k-points, bands at 5 k-points): 2.4 min on 16 vCPUs (Intel Xeon).", "Together these used 51 vCPU-minutes."]}}